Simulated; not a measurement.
{"formula": "MnIn2SnI6", "space_group": "R3", "property": "orbital make-up of the electronic states", "method": {"name": "r²SCAN+U+rVV10 (U = 1.7 eV on Mn), with Löwdin's projections of the states", "program": "our DFT code", "known_error": "In our tests on eleven compounds of Cr to Ni, VASP's U, which acts on other orbitals than our DFT code's, gave the d states 1 to 9 points more of the valence edge, in one made the lowest empty state another band's, and moved the d states' centre up by up to 0.4 eV and the anion's p down by up to 0.6 in the five where those were compared, while another choice of orbitals often changes a share by 10 to 60% of itself."}, "notes": ["Our DFT code projects the states on free atoms' orbitals, made orthogonal by Löwdin's method, and our own script averages over energy, so counts and shares are approximate.", "A shell's centre is the mean energy of the middle 80% of its filled states, over all its element's atoms, and its marks are the means around their 10% and 90% points. Its count includes its share of the bonds, so a formally empty shell has one too.", "Energies are from the valence-band top, and states are counted down to −12 eV, or −17 for In 5s, In 5p, Sn 5s, Sn 5p and I 5p. A shell may have gaps between its marks, so its centre is a mean and needn't be a level. Weight in a distant band can pull a mark far out, and the centre too.", "The U lowers the filled states of the shell that it acts on and raises the empty ones, so these figures depend on its size.", "The shares of the highest filled and the lowest empty state are means over any states that are degenerate with them. Those within 0.3 eV can differ, since a flatter band nearby can outweigh that state.", "The rest of the states lies in shells that aren't named, such as most elements' outer s, or in no orbital, as between the atoms. Most metals' empty p shells aren't projected on, so their neighbours' counts and shares take in part of that weight.", "These states are calculated without spin–orbit coupling, which would split I 5p, In 5p and Sn 5p.", "The remaining notes are on the crystal's structure and ground state.", "In our tests on five chlorides and bromides, the gap in r²SCAN with a U was up to 1.5 eV too narrow.", "With spin–orbit coupling a gap in r²SCAN+U+rVV10 is usually too narrow, so it needn't be nearer the real one than the gap without.", "r²SCAN+U+rVV10 can choose the wrong magnetic order, or give one to a crystal that really has none."], "caution": "The crystal's structure or ground state is in some doubt; see the notes after the results.", "structure": {"cell": {"a": 8.253, "c": 20.291}, "sites": [["Mn", "3a", 0, 0, 0], ["In", "3a", 0, 0, 0.2124], ["In", "3a", 0, 0, 0.7083], ["Sn", "3a", 0, 0, 0.4989], ["I", "9b", 0.0224, 0.6058, 0.7527], ["I", "9b", 0.0799, 0.3434, 0.5903]], "relaxed_in": "r²SCAN+U+rVV10 (U = 1.7 eV on Mn)", "starting_structure": "a calculated one from the Alexandria database"}, "values": {"filled_shells": {"Mn 3d": {"electrons_per_atom": 5.2, "centre_eV": -4.34, "lower_mark_eV": -4.7, "upper_mark_eV": -2.3}, "In 5s": {"electrons_per_atom": 2.0, "centre_eV": -2.65, "lower_mark_eV": -4.5, "upper_mark_eV": -0.3}, "In 5p": {"electrons_per_atom": 0.9, "centre_eV": null, "lower_mark_eV": null, "upper_mark_eV": -1.3}, "Sn 5s": {"electrons_per_atom": 2.0, "centre_eV": -5.52, "lower_mark_eV": -8.1, "upper_mark_eV": -0.4}, "Sn 5p": {"electrons_per_atom": 1.7, "centre_eV": null, "lower_mark_eV": null, "upper_mark_eV": -1.6}, "I 5p": {"electrons_per_atom": 5.3, "centre_eV": -2.08, "lower_mark_eV": -4.0, "upper_mark_eV": -0.7}}, "shares_within_0.3_eV_of_the_valence_band_top_percent": {"I 5p": 65, "In 5s": 22, "Sn 5s": 7, "Mn 3d": 2, "In 5p": 1, "Sn 5p": 1, "the rest": 2}, "shares_within_0.3_eV_of_the_conduction_band_bottom_percent": {"Sn 5p": 42, "I 5p": 12, "Mn 3d": 10, "In 5p": 3, "the rest": 32}, "shares_of_the_highest_filled_state_percent": {"I 5p": 68, "In 5s": 14, "Sn 5s": 12, "Mn 3d": 3, "In 5p": 1, "the rest": 2}, "shares_of_the_lowest_empty_state_percent": {"Sn 5p": 46, "I 5p": 11, "Mn 3d": 4, "In 5p": 1, "the rest": 38}}, "ground_state": {"method": "r²SCAN+U+rVV10", "program": "our DFT code", "energy_above_hull_meV_per_atom": 72, "magnetic_order": "antiferromagnetic"}, "notes_on_the_results": {"notes": ["Part of In 5p lies far down, among the s bands, which pull its lower mark down to −12.4 eV, and can pull its centre too, which comes out at −3.66 eV, so neither is given as a value.", "Part of Sn 5p lies far down, among the s bands, which pull its lower mark down to −12.0 eV, and can pull its centre too, which comes out at −4.05 eV, so neither is given as a value.", "The remaining notes are on the crystal's structure and ground state.", "The ground state's band edges weren't searched for again with spin–orbit coupling, so its gap with that may be too wide."]}, "run_times": {"this_property": ["Our DFT code, r²SCAN+U+rVV10 single point with density of states (20 atoms, 48 k-points, 320-point k-mesh for the density of states, spin-polarised): 4.9 min on 16 vCPUs (AMD EPYC)."]}}